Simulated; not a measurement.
{"molecule": "WF6(PMe3)", "what": "The cross section and rate for the ionisation of hexafluoro(trimethylphosphine)tungsten by electrons, with its polarisability, in the gas", "formula": "C3H9F6PW", "ligands": {"PMe3": "trimethylphosphine"}, "about": "Each species is calculated as one molecule in vacuum, in its lowest form found. Molecules are chosen to fill series, and some have never been made.", "series": ["The ions of WF6L (L neutral), in the gas"], "method": {"structure": "The lowest form found of the neutral, a singlet, from starts that the learned potential OrbMol-v2 proposed. It was relaxed in ωB97X-D3(BJ), in PySCF.", "cross_section": "The binary-encounter-Bethe (BEB) model of Kim and Rudd (Phys. Rev. A 50, 3954), a formula with no fitted constant, on the binding and kinetic energies of Hartree–Fock orbitals from PySCF 2.15.1. Those are in def2-TZVP. The level with the largest share (96%) of the orbital that ωB97X-D3(BJ)'s ion lacks is moved to ωB97M-V's vertical ionisation energy, as is any that lies above that, and the others keep Hartree–Fock's energies, which are often too deep. The rates depend strongly on those levels, so they're rougher than the peak. It's the total over all the ions that a collision gives, but leaves out excitation followed by autoionisation. Orbitals of like energies are listed together. Atoms beyond Ne have that basis uncontracted, and SBKJC core potentials, after Huo and Kim (Chem. Phys. Lett. 319, 576). Ionisation from those cores is left out.", "on_G₀W₀'s_levels": "The same sum, on ωB97X-D3(BJ)'s orbitals in that basis, with their binding energies from PySCF's G₀W₀ (density-fitted, by analytic continuation), and with no level moved. Each estimates a band of the photoelectron spectrum, without spin–orbit coupling, though beyond about 20 eV a real band often breaks up into satellites. Levels that DFT puts deeper than 40 eV only keep DFT's energies, and are marked so. A level's make-up is Löwdin's, in the free atoms' orbitals.", "dipole_and_polarisability": "ωB97M-V without its VV10 term, in PySCF, with all electrons in x2c-TZVPPall and diffuse functions. The polarisability is the electronic part alone, from the dipole in small static fields."}, "checks_against_measurements": ["On 1 measured peak cross section of a transition metal's compound, BEB on Hartree–Fock's levels is off by 0.30 Å² (2.0%), but that is too few to judge. BEB on G₀W₀'s levels is off by 9.7%.", "The rates, and the cross sections away from the peak, aren't checked.", "On 23 measured first photoelectron bands of transition metals' compounds (mostly closed shells), G₀W₀ is off by a mean of 0.25 eV (2.6%) and at most 0.7 eV, which passes the limit of 5% that was set beforehand. Their deeper levels aren't checked.", "On 16 measured polarisabilities (of hydrides, halides, three metallocenes and OsO4), ωB97M-V is off by a mean of 0.31 Å³ (3.6%), which passes the limit of 6% that was set beforehand, as do its trends. It had no case like this one, so this counts as unchecked."], "vertical_ionisation_energy_eV": {"ωB97M-V": 10.36, "PBE0-D3(BJ)": 10.14, "r²SCAN-D4": 9.89, "B2GP-PLYP-D3(BJ)": 10.3}, "Hartree–Fock_orbitals_[binding_eV,kinetic_eV,electrons]": [[11.8, 40.1, 2, "moved to the ionisation energy"], [14.2, 30.0, 4], [15.8, 30.2, 2], [16.0, 68.9, 2], [16.1, 48.1, 2], [16.2, 59.6, 2], [16.5, 79.3, 4], [16.8, 84.4, 2], [16.9, 61.4, 4], [17.0, 41.2, 2], [17.3, 54.9, 2], [17.3, 66.0, 2], [17.7, 70.0, 2], [17.7, 79.8, 4], [18.3, 80.5, 4], [18.4, 66.2, 2], [19.3, 63.1, 2], [19.9, 71.6, 6], [20.5, 71.5, 4], [21.6, 30.4, 2], [26.9, 33.7, 4], [29.6, 24.4, 2], [42.1, 107.2, 8], [43.1, 102.9, 4], [60.1, 50.8, 6], [100.6, 37.2, 2], [306.6, 435.9, 6], [715.3, 1013.4, 12]], "BEB_cross_section_Å²": {"12 eV": 0.176, "15 eV": 0.588, "20 eV": 2.97, "30 eV": 9.21, "50 eV": 15.8, "70 eV": 18.2, "100 eV": 19.1, "200 eV": 16.9, "500 eV": 10.8, "1000 eV": 6.76}, "its_peak": {"eV": 101, "Å²": 19.1}, "BEB_rate_coefficient_for_Maxwellian_electrons_m³_per_s": {"kT = 2 eV": {"value": 1.2e-16, "with_the_methods'_highest_and_lowest_ionisation_energies": [1.2e-16, 1.5e-16]}, "kT = 3 eV": {"value": 1.3e-15, "with_the_methods'_highest_and_lowest_ionisation_energies": [1.3e-15, 1.4e-15]}, "kT = 5 eV": {"value": 1.2e-14, "with_the_methods'_highest_and_lowest_ionisation_energies": [1.2e-14, 1.3e-14]}, "kT = 10 eV": {"value": 8.8e-14, "with_the_methods'_highest_and_lowest_ionisation_energies": [8.8e-14, 8.9e-14]}}, "on_G₀W₀'s_levels": {"G₀W₀_levels_[binding_eV,kinetic_eV,electrons,make-up]": [[10.6, 45.8, 2, "37% P 3p, 24% F 2p"], [13.1, 74.0, 2, "66% F 2p, 21% C 2p"], [13.2, 34.6, 2, "58% C 2p"], [13.2, 55.3, 2, "39% F 2p, 37% C 2p"], [13.5, 92.2, 2, "97% F 2p"], [13.8, 90.6, 2, "97% F 2p"], [14.1, 84.0, 6, "90% F 2p"], [14.4, 74.5, 2, "77% F 2p"], [14.7, 41.0, 2, "47% C 2p, 29% H 1s"], [14.9, 74.2, 6, "81% F 2p"], [15.3, 43.9, 2, "41% C 2p, 30% F 2p"], [15.4, 62.4, 4, "60% F 2p, 23% C 2p"], [15.5, 70.0, 2, "75% F 2p"], [16.0, 32.0, 4, "50% C 2p, 25% H 1s"], [16.2, 55.4, 2, "49% F 2p, 26% C 2p"], [16.9, 62.9, 4, "65% F 2p"], [17.0, 72.1, 2, "69% F 2p, 21% W 5d"], [17.2, 62.8, 4, "66% F 2p, 20% W 5d"], [17.6, 74.6, 2, "72% F 2p, 20% W 5d"], [19.2, 26.6, 2, "30% C 2p, 23% P 3s"], [23.6, 34.6, 4, "52% C 2s, 34% H 1s"], [25.6, 24.0, 2, "39% C 2s, 26% P 3s"], [35.7, 108.1, 10, "92% F 2s"], [36.6, 100.7, 2, "82% F 2s"], [53.5, 50.4, 6, "96% W 5p", "DFT's"], [89.4, 37.5, 2, "98% W 5s", "DFT's"], [280.5, 435.5, 6, "99% C 1s", "DFT's"], [673.5, 1012.9, 12, "100% F 1s", "DFT's"]], "BEB_cross_section_Å²": {"12 eV": 0.136, "15 eV": 0.905, "20 eV": 5.17, "30 eV": 12.7, "50 eV": 20.0, "70 eV": 22.6, "100 eV": 23.3, "200 eV": 20.1, "500 eV": 12.7, "1000 eV": 7.92}, "its_peak": {"eV": 94, "Å²": 23.3}, "BEB_rate_coefficient_for_Maxwellian_electrons_m³_per_s": {"kT = 2 eV": 1.7e-16, "kT = 3 eV": 2e-15, "kT = 5 eV": 1.8e-14, "kT = 10 eV": 1.2e-13}, "agreement": "Its first level, at 10.55 eV, is 2% above ωB97M-V's vertical ionisation energy. Its peak is 22% above that on Hartree–Fock's levels, and its rate at kT = 3 eV is 55% above theirs."}, "in_ωB97M-V": {"dipole_moment_D": 7.49, "mean_polarisability_Å³": 16.6}, "atoms_in_ωB97X-D3(BJ)_Å": "W 0.000 0.000 0.000; F 0.536 -1.533 0.958; F -1.246 0.029 1.412; F -1.606 0.193 -0.931; F -0.094 1.872 -0.153; F 0.214 -1.229 -1.388; F 1.762 0.381 -0.588; C 0.471 0.791 3.582; P 1.361 0.853 2.015; C 1.925 2.551 1.799; C 2.851 -0.140 2.245; H -0.413 1.440 3.523; H 1.121 1.117 4.408; H 0.130 -0.238 3.757; H 2.586 2.845 2.628; H 2.466 2.623 0.845; H 1.057 3.222 1.755; H 2.563 -1.178 2.457; H 3.440 -0.119 1.319; H 3.450 0.258 3.078", "run_times": ["ωB97X-D3(BJ) relaxations of a neutral species, with its vibrations, and its single points in four functionals and with spin–orbit coupling, and its ions at that structure, its Hartree–Fock orbitals and its dipole in small fields, in PySCF (20 atoms): 2,350 s on 16 vCPUs (Intel Xeon).", "ωB97X-D3(BJ) single points of a neutral and its cation, with the neutral's Hartree–Fock orbitals and G0W0 levels, in PySCF (20 atoms): 220 s on 16 vCPUs (AMD EPYC)."]}